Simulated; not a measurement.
{"formula": "Mn3GaN", "space_group": "Pm-3m", "property": "magnetic ground state among collinear orders", "method": {"name": "r²SCAN", "program": "dft", "known_error": "On metals of V to Ni other than oxides and halides in our tests, it told rightly whether a magnet has a net moment or is an antiferromagnet in 82 of 96, made strong magnets' net moments 14% too large on average, and gave moments to 13 of 22 that have no magnetic order."}, "notes": ["The moments are spins alone, and a site's is that within a sphere whose radius is about 0.4 of its atom's shortest bond.", "Moments that are too large can reverse the polarisation's sign, as they do in iron.", "In our tests r²SCAN made most magnetic metals' net moments too large, a few by over half. A weak moment can be several times too large, and even a large one may not be real.", "r²SCAN's large moments on Mn made several metals' volumes over 5% too large in our tests."], "caution": "Some of these results are doubtful; see the notes after them.", "values": {"magnetic_order": "ferrimagnetic", "kind_of_order_is_decided_in_this_method": true, "net_moment_μB_per_formula_unit": 3.48, "magnetisation_T": 0.64, "site_moments_μB": {"Mn": [3.16, -3.16], "Ga": -0.08}, "spin_polarisation_at_fermi_level_percent": -13, "list_of_orders": [{"order": "the ground state's order (spins opposed in 2/3 of the Mn–Mn pairs at 2.82 Å and none of the bridged Mn–Mn pairs at 3.99 Å)", "energy_meV_per_magnetic_atom": -109}, {"order": "spins opposed in half of the Mn–Mn pairs at 2.82 Å and all of the bridged Mn–Mn pairs at 3.99 Å", "energy_meV_per_magnetic_atom": -87}, {"order": "spins opposed in 2/3 of the Mn–Mn pairs at 2.82 Å and 1/3 of the bridged Mn–Mn pairs at 3.99 Å", "energy_meV_per_magnetic_atom": -58}, {"order": "parallel spins", "energy_meV_per_magnetic_atom": 0}]}, "structure": {"cell": {"a": 3.993}, "sites": [["Mn", "3c", 0, 0.5, 0.5], ["Ga", "1a", 0, 0, 0], ["N", "1b", 0.5, 0.5, 0.5]], "relaxed_in": "r²SCAN", "starting_structure": "a measured one from the Crystallography Open Database"}, "measured": ["The measured magnetic order is antiferromagnetic, in a triangular Γ5g pattern, down to 1.5 K, by neutron diffraction, on a film (Nan et al., Nature Communications, 2020).", "A real order can be non-collinear, or repeat over a longer distance than any of the few arrangements that are calculated."], "ground_state": {"method": "r²SCAN", "program": "dft", "energy_above_hull_meV_per_atom": 0}, "notes_on_the_results": {"notes": ["By their coarse meshes of k-points, the list's energies can be several meV off.", "The polarisation is averaged over about 0.1 eV, and is negative since it favours the minority spin.", "Its volume ends 8% larger than in the measured structure from which it began, which is beyond the usual error.", "Spins are opposed in 2/3 of the Mn–Mn pairs at 2.82 Å and in none at 3.99 Å. The pairs that N bridges at over 140° are Mn–N–Mn at 3.99 Å (180°), all parallel.", "This is the lowest state found from five collinear starts. The list's distances and energies, per Mn, are from rougher runs with fewer k-points, on the structure relaxed from parallel spins. With the full k-points, and relaxed only where that promised a gain, this state lies 108 meV per Mn below parallel spins. The list leaves out further states, from −52 up.", "By our own fit to the orders' energies, the Mn–Mn pairs at 2.82 Å favour opposed spins, yet this order has 1/3 of them parallel. So a non-collinear order, which this search leaves out, is likely to be lower."]}}